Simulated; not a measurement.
{"guest": "Sc", "face": "θ-CuAl₂(001)", "about": "Sc in place of Cu, from the face inwards. That bears on whether it gathers at the face of a growing film of CuAl2, or is buried in it. The face was cut from the crystal with a = 6.04, c = 4.87 Å, with Al outermost.", "method": "Plane-wave PAW DFT in VASP 6.6.1, with its usual datasets at 450 eV. rev-vdW-DF2 made the structures, from the proposals of the learned potential PET-MAD. RPBE, BEEF-vdW and r²SCAN+rVV10 are single points on those, with all lengths scaled to each one's own lattice. The face is an ideal one, in a small cell with no other defect, and energies are electronic unless they say otherwise. The slab is Al48Cu20, 11.9 Å thick with its lowest 24 atoms held, in a cell of 0.73 nm² by 25.7 Å. Its k-mesh is 3×3 for structures and 4×4 shifted for energies, which are extrapolated from a Gaussian smearing of 0.2 eV, and have a dipole correction. The slab's runs have no spin, and each state was tested for a magnet from one start in rev-vdW-DF2. Against rev-vdW-DF2's, lengths are +1.1% in RPBE, +0.4% in BEEF-vdW, -1.1% in r²SCAN+rVV10. The guest is counted from solid Sc, and the atom that it replaces from solid Cu, which needn't be in equilibrium with this compound.", "search": "One Cu atom was replaced in each of 2 of its planes. At each site, PET-MAD relaxed 32 starts up to 1.5 Å off the site, and DFT the lowest one or two that stayed within 2.4 Å of it and left the other atoms on theirs. Any structure in which whole planes of the film had slid was set aside, even if lower, since these values are for the unfaulted film. The guest may be lower between the atoms, on top of the face, or where a neighbour has filled the site, none of which is sought here, and nor is any barrier.", "known_errors": ["Our check against measurements, mostly quoted ones, had only lone atoms in pure metals, with no halogen and only two on a lattice site. It added the interstitials' zero-point energies. For the deepest H's energy against the enthalpy of solution in the bulk, in 14 cases (H), rev-vdW-DF2 was off by a mean 0.11 eV (24% of their mean size), and by 21% in the changes between them, which met our mark. The first figure is 42% in RPBE, 52% in BEEF-vdW and 23% in r²SCAN+rVV10. For the face's state against the deepest, beside the enthalpy of segregation, in 15 cases (C, S, Si and H), rev-vdW-DF2 was off by a mean 0.29 eV (23% of their mean size), and by 56% in the changes between them, which missed our mark. The first figure is 25% in RPBE, 25% in BEEF-vdW and 30% in r²SCAN+rVV10. Those on a lattice site were off by 0.70 eV (50%) and 0.75 eV (79%), against measurements that we had marked beforehand as weak.", "In random samples, the differences between a case's states and tops moved by a mean 0.01 eV (1% of their mean size) and at most 0.10 eV, in 174 cases, with two more k-points each way in rev-vdW-DF2. Lone atoms' formation energies then moved by a mean 0.01 eV (1% of their mean size) and at most 0.14 eV, in 171 cases. The Bader charges' grid wasn't tested.", "Our DFT code, a second code with its own datasets, differed on the energies between states and tops by a mean 0.02 eV (1% of their mean size) and at most 0.14 eV, in 122 cases, and in r²SCAN+rVV10 by a mean 0.02 eV (1% of their mean size) and at most 0.15 eV, in 122 cases. It didn't repeat the formation energies.", "On lattice sites, a larger slab moved those differences in rev-vdW-DF2 by a mean 0.11 eV (13% of their mean size) and at most 0.53 eV, in 18 cases, and the formation energies by a mean 0.09 eV (5% of their mean size) and at most 0.59 eV, in 20 cases.", "Between the atoms, a larger slab moved those differences in rev-vdW-DF2 by a mean 0.08 eV (4% of their mean size) and at most 0.37 eV, in 9 cases, and the formation energies by a mean 0.05 eV (4% of their mean size) and at most 0.20 eV, in 9 cases.", "With three times the starts, on the same potential, 1 of 119 states and 1 of 15 tops were new or over 0.05 eV lower."], "sites": [{"site_under_the_outermost_atoms_Å": 1.0, "the_guest_lies": "beside or over the vacancy, rather than in it", "formation_energy_eV": {"rev-vdW-DF2": 0.24, "RPBE": 0.27, "BEEF-vdW": 0.16, "r²SCAN+rVV10": 0.32, "range": "0.16 eV, 65% of their mean size", "signs": "agree"}, "energy_over_that_at_3.5_Å_eV": {"rev-vdW-DF2": -1.05, "RPBE": -0.98, "BEEF-vdW": -0.99, "r²SCAN+rVV10": -1.25, "range": "0.27 eV, 25% of their mean size", "signs": "agree"}, "in_rev-vdW-DF2": {"move_off_the_site_Å": 0.86, "height_over_the_clean_face's_outermost_atoms_Å": -0.51, "nearest_neighbours_Å": {"Al": [2.8, 2.82, 2.84, 2.88, 2.9, 2.94, 3.0, 3.1, 3.14, 3.33], "Cu": [2.95]}, "bader_charge_e": 1.18, "largest_move_of_a_film_atom_Å": 1.41, "it_and_its_neighbours_Å": "Sc 0.00 0.00 -0.51; Al 1.56 -1.03 -2.60; Al -1.90 2.02 0.01; Al -0.53 -2.62 0.43; Al 2.34 0.61 1.06; Al 0.08 2.10 -2.51; Al -2.72 -1.00 0.01; Cu -0.64 -0.10 -3.39; Al 2.18 -2.02 -0.09; Al 1.18 2.83 -0.07; Al -1.42 -2.21 -2.22; Al -2.76 0.64 -2.26"}}, {"site_under_the_outermost_atoms_Å": 3.5, "the_guest_lies": "beside or over the vacancy, rather than in it", "formation_energy_eV": {"rev-vdW-DF2": 1.3, "RPBE": 1.25, "BEEF-vdW": 1.14, "r²SCAN+rVV10": 1.57, "range": "0.43 eV, 33% of their mean size", "signs": "agree"}, "in_rev-vdW-DF2": {"move_off_the_site_Å": 0.98, "height_over_the_clean_face's_outermost_atoms_Å": -3.02, "nearest_neighbours_Å": {"Al": [2.74, 2.75, 2.76, 2.78, 2.83, 2.99, 3.12, 3.22, 3.29], "Cu": [2.75, 2.88, 3.3]}, "bader_charge_e": 1.16, "largest_move_of_a_film_atom_Å": 1.14, "it_and_its_neighbours_Å": "Sc 0.00 0.00 -3.02; Al 1.08 1.45 -5.08; Al 2.40 -0.48 -1.76; Cu 0.19 -1.04 -0.48; Al -1.50 2.03 -1.89; Al -2.23 -0.33 -4.65; Al -2.10 -1.53 -1.89; Cu 0.02 -0.78 -5.79; Al 2.07 -1.57 -4.51; Al 0.81 -2.91 -2.23; Al 2.16 2.31 -2.44; Al 0.85 1.26 -0.11; Cu 0.03 3.27 -3.48"}}], "doubts": ["Some of these results are doubtful; see the notes after them."], "notes_on_the_results": {"doubts": ["The state at 1.0 Å has a whole plane of the film shifted sideways by 0.3 Å, so its energy may depend on the slab's size.", "The state at 3.5 Å isn't the lowest that was found. A structure with whole planes of the film slid sideways lies 0.43 eV lower, in rev-vdW-DF2 on the structures' mesh, and such structures weren't sought for themselves."]}, "run_times": ["rev-vdW-DF2 single points on a crystal at several volumes in VASP, 3 runs (1 to 6 atoms): 406 to 532 s each on 16 vCPUs (AMD EPYC).", "RPBE single points on a crystal at several volumes in VASP, 3 runs (1 to 6 atoms): 24 to 125 s each on 16 vCPUs (AMD EPYC).", "BEEF-vdW single points on a crystal at several volumes in VASP, 3 runs (1 to 6 atoms): 333 to 625 s each on 16 vCPUs (AMD EPYC).", "r²SCAN+rVV10 single points on a crystal at several volumes in VASP, 3 runs (1 to 6 atoms): 81 to 693 s each on 16 vCPUs (AMD EPYC).", "a search with the learned potential PET-MAD, 3 runs (68 atoms): 65 to 200 s each on 16 vCPUs (AMD EPYC).", "rev-vdW-DF2 relaxation of a slab in VASP, with the learned potential PET-MAD choosing the steps, 7 runs (68 atoms): 728 to 1,703 s each on 16 vCPUs (AMD EPYC, Intel Xeon).", "rev-vdW-DF2 single point on a slab in VASP, with Bader's charges by critic2, 6 runs (68 atoms): 338 to 965 s each on 16 vCPUs (AMD EPYC, Intel Xeon).", "RPBE, BEEF-vdW and r²SCAN+rVV10 single points on a slab in VASP, 3 runs (68 atoms): 1,709 to 2,963 s each on 16 vCPUs (AMD EPYC).", "rev-vdW-DF2 test for spin in VASP, 3 runs (68 atoms): 1,362 to 2,000 s each on 16 vCPUs (AMD EPYC)."]}